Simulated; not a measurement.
{"formula": "CsTlIrF6", "space_group": "P312", "property": "magnetic ground state among collinear orders", "method": {"name": "r²SCAN", "program": "The DFT code, and the DFT code for spin–orbit coupling, in r²SCAN's locally collinear form", "known_error": "On insulators without a U in our tests, it told rightly whether a magnet has a net moment or is an antiferromagnet in 124 of 135, missed measured ordered moments by 0.4 μB on average, and gave an order to 9 of 22 that really have none. Its competing phases and elements may have used any of our builds. Put on one zero, their energies agreed within 0.13 meV per atom in nine of ten, but about one magnetic run in fifty ended in another state."}, "notes": ["The moments are spins alone, and a site's is that within a sphere whose radius is about 0.4 of its atom's shortest bond. That holds only a third to three quarters of a 4d or 5d ion's spin.", "The values with spin–orbit coupling rest on a further run, with no atom moved and the spins started along c. All the others leave it out.", "The ground state's two gaps alone don't show whether spin–orbit coupling has inverted the bands.", "The magnetic orders were compared without spin–orbit coupling, which is strong on Ir, and can change which is lowest."], "caution": "Some of these results are doubtful; see the notes after them.", "structure": {"cell": {"a": 6.497, "c": 5.65}, "sites": [["Cs", "1a", 0, 0, 0], ["Tl", "1d", "1/3", "2/3", 0.5], ["Ir", "1f", "2/3", "1/3", 0.5], ["F", "6l", 0.4201, 0.0871, 0.697]], "relaxed_in": "r²SCAN", "starting_structure": "a calculated one from the Alexandria database"}, "values": {"magnetic_order": "antiferromagnetic", "kind_of_order_is_decided_in_this_method": false, "net_moment_μB_per_formula_unit": 0.0, "site_moments_μB": {"Ir": [0.51, -0.51], "F": [0.04, -0.04]}, "with_spin_orbit": {"sizes_of_spin_moments_μB": {"Ir": 0.08}}, "without_it_on_the_same_k_points": {"sizes_of_spin_moments_μB": {"Ir": 0.52}}, "list_of_orders": [{"order": "the ground state's order (spins opposed in all of the Ir–Ir pairs at 5.65 Å and none at 6.50 Å)", "energy_meV_per_magnetic_atom": -0.3}, {"order": "parallel spins", "energy_meV_per_magnetic_atom": 0}, {"order": "spins opposed in all of the Ir–Ir pairs at 5.65 Å and 2/3 at 6.50 Å", "energy_meV_per_magnetic_atom": 0.4}, {"order": "spins opposed in none of the Ir–Ir pairs at 5.65 Å and 2/3 at 6.50 Å", "energy_meV_per_magnetic_atom": 0.7}]}, "ground_state": {"method": "r²SCAN", "program": "The DFT code, and the DFT code for spin–orbit coupling, in r²SCAN's locally collinear form", "energy_above_hull_meV_per_atom": 59}, "notes_on_the_results": {"notes": ["By their coarse meshes of k-points, the list's energies can be several meV off.", "The magnetic order is undecided, since the lowest states are too close to rank with confidence. One of them has a net moment of 1.0 μB per formula unit, and the values are for another. Spins are opposed in all of the Ir–Ir pairs at 5.65 Å and in none at 6.50 Å. The spins form alternating (001) layers, 5.6 Å apart.", "This is the lowest state found from five collinear starts. The list's distances and energies, per Ir, are from rougher runs with fewer k-points, on the structure relaxed from parallel spins. With the full k-points, and relaxed only where that promised a gain, this state lies 0.3 meV per Ir below parallel spins. Relaxing this order promised next to no gain, so its structure is the one to which the parallel start relaxed. In the rougher runs, an opposed order at +0.4 meV per Ir has a gap in r²SCAN that is 0.05 eV wider than parallel spins'. The list leaves out the state without moments, which lies at +244.", "Without a U, the gap in r²SCAN of a compound with moments on an open d shell can be several times too narrow.", "The two runs' gaps are 0.69 eV with the coupling and 0.49 eV without it. The gap with the coupling is given as it stands, so its difference from the ground state's own gap includes the change of PAW data.", "With spin–orbit coupling, Ir's spin density can point many ways within each atom, and r²SCAN has no unique form for that. The run with it takes the locally collinear form, which follows the spin's direction at each point. The gap and Ir's spin can depend strongly on that choice, and on the code. The projected form, which is the DFT code's default and takes only the spin along one axis, tends to give narrower gaps, and the multicollinear form wider ones. None is known to be the most accurate.", "The integral of the spin density's size, whatever its direction, is 1.07 μB per formula unit with the coupling and 1.08 without it."]}}